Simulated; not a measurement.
{"formula": "GdCoC", "space_group": "P4_2/mmc", "property": "plasma frequency and Fermi velocity", "method": {"name": "r²SCAN", "program": "The DFT code and BoltzTraP2 26.3.1", "known_error": "In our tests on 28 metals, its plasma frequencies missed the measured ones by 13% in the median and were mostly too high, most of all in the magnets Fe and FeSn, at 1.7 and 2.6 times the measured."}, "notes": ["BoltzTraP2 interpolated the bands from 1148 irreducible k-points. The sums over the Fermi surface are at 300 K, without spin–orbit coupling. The plasma frequency is Drude's, unscreened. All electrons are taken to have one mean free path λ, which isn't calculated. Correlations that make electrons heavier are left out.", "These are the figures of the magnetic order that is given, and can change much with that order.", "The remaining notes are on the crystal's structure and ground state.", "r²SCAN can give a metal moments that are too large, or that the real one lacks, and can choose the wrong order."], "values": {"plasma_frequency_eV": 1.87, "rms_fermi_velocity_1e5_m_per_s": 1.99, "resistivity_times_mean_free_path_1e-16_ohm_m2": 32.1, "lowest_plasma_frequency_eV": 1.8, "highest_plasma_frequency_eV": 2.01, "resistivity_times_mean_free_path_along_best_axis_1e-16_ohm_m2": 23.6, "resistivity_times_mean_free_path_along_worst_axis_1e-16_ohm_m2": 39.2}, "structure": {"cell": {"a": 3.643, "c": 7.082}, "sites": [["Gd", "2e", 0, 0, 0.25], ["Co", "2b", 0.5, 0.5, 0], ["C", "2c", 0, 0.5, 0]], "relaxed_in": "r²SCAN", "starting_structure": "a calculated one from the Materials Project"}, "ground_state": {"method": "r²SCAN", "program": "dft", "energy_above_hull_meV_per_atom": 0, "magnetic_order": "antiferromagnetic"}, "notes_on_the_results": {"notes": ["The plasma frequency is 1.80 eV in the ab plane and 2.01 along c, with a root mean square of 1.87. On their own k-mesh, these sums have 0.53 states per eV and atom at the Fermi level.", "The resistivity times λ is 39.2 × 10⁻¹⁶ Ω m² in the ab plane and 23.6 along c, with a harmonic mean of 32.1."]}, "run_times": {"this_property": ["r²SCAN single point with band energies, 9 runs (12 atoms, 490 k-points, spin-polarised): from 12 s (bands at 65 k-points) to 56 s (bands at 320 k-points) on 16 vCPUs, summing to 4.8 min.", "BoltzTraP2, band interpolation and Boltzmann transport, 4 runs (12 atoms, 10 bands): from 4 s (65 irreducible k-points) to 11 s (1,148 irreducible k-points) on 4 vCPUs (AMD EPYC), summing to 23 s.", "Together these used 78 vCPU-minutes."]}}